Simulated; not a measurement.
{"formula": "CaS2O7", "space_group": "P-1", "property": "band gap under pressure", "method": {"name": "r²SCAN, from cells of slightly less and more volume with the shape and atoms relaxed, at 0 K", "program": "dft", "known_error": "In our tests of r²SCAN on nine mostly stiff crystals without moments, the gap's dE/d ln V was on average 1.0 eV from the measured one and its dE/dP 7 meV per GPa, though a soft crystal's error per GPa can be many times that."}, "notes": ["The remaining notes are on the crystal's structure and ground state.", "The gap in r²SCAN is typically 20 to 30% too narrow, by our tests."], "caution": "Some of these results are doubtful; see the notes after them.", "structure": {"cell": {"a": 5.326, "b": 7.435, "c": 9.003, "alpha": 92.86, "beta": 96.16, "gamma": 107.71}, "sites": [["Ca", "1a", 0, 0, 0], ["Ca", "1h", 0.5, 0.5, 0.5], ["S", "2i", 0.0013, 0.3589, 0.7358], ["S", "2i", 0.3476, 0.7396, 0.8136], ["O", "2i", 0.0806, 0.7938, 0.1697], ["O", "2i", 0.1459, 0.8323, 0.8194], ["O", "2i", 0.1517, 0.3217, 0.6198], ["O", "2i", 0.2071, 0.5634, 0.3162], ["O", "2i", 0.2116, 0.5225, 0.8563], ["O", "2i", 0.4251, 0.7237, 0.6654], ["O", "2i", 0.4338, 0.194, 0.0669]], "relaxed_in": "r²SCAN", "starting_structure": "a guess, made by putting other elements into another crystal's structure, and relaxing or resizing it with learned potentials"}, "values": {"gap_slope_with_pressure_meV_per_GPa": null, "gap_slope_with_log_volume_eV": null, "least_direct_gap_slope_with_log_volume_eV": null, "hydrostatic_bulk_modulus_GPa": null}, "ground_state": {"method": "r²SCAN", "program": "dft", "energy_above_hull_meV_per_atom": 0, "band_gap_eV": 6.53, "magnetic_order": "none"}, "notes_on_the_results": {"notes": ["Under pressure the structure rearranges, with atoms moving by up to 0.13 Å, so the numbers that follow may be far off, and don't count as results. With 2% less and more volume (steps of 0.02 in ln V), and the shape and atoms relaxed, the pressure changes by +0.21 and −0.41 GPa, which is a bulk modulus of 15.5 GPa. Each 1% of volume changes a by 0.21%, b by 0.06% and c by 0.37%, and the angles too. The r²SCAN gap changes by +15 meV when squeezed and by −38 meV when stretched. Those make no single slope. The squeezed side alone gives a dE/d ln V of −0.77 eV and the stretched side −1.91, and neither counts as a result. The least direct gap changes by +20 meV when squeezed and by −35 meV when stretched. Those make no single slope. The squeezed side alone gives a dE/d ln V of −1.00 eV and the stretched side −1.73, and neither counts as a result."]}, "run_times": {"this_property": ["r²SCAN relaxation in a fixed cell, 11 runs (20 atoms, 120 k-points): from 27 s (4 steps) to 60 s (7 steps) on 16 vCPUs (AMD EPYC), summing to 8.2 min.", "r²SCAN single point with band energies, 3 runs (20 atoms): from 12 s (36 k-points, bands at 83 k-points) to 14 s (30 k-points, bands at 83 k-points) on 16 vCPUs (AMD EPYC), summing to 38 s.", "Together these used 2.4 vCPU-hours."]}}